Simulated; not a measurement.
{"material": "amorphous Al₅₇B₂₉Si₁₄ oxynitride with 36% N", "family": "silicate glasses and oxynitrides", "design": {"base": "Al", "second": "B", "second_percent": 29, "third": "Si", "third_percent": 14, "fourth": null, "fourth_percent": 0, "nitrogen": 36}, "nominal_atomic_percent": {"Al": 24.46, "B": 12.44, "N": 20.55, "O": 36.54, "Si": 6.01}, "method": "One cell of this glass, which learned potentials quenched from the melt and DFT then relaxed. One cell's values scatter about the glass's. Springs kept the hot anions from pairing. So fast a quench leaves more disorder than a real glass has, and the composition may really crystallise or unmix. VASP then calculated the cells in r²SCAN+rVV10 at one k-point, without spin. A cell counts as relaxed if no force is over 0.15 eV/Å. A learned potential proposes how the ions follow a strain or a field, and directions in which it slides are pinned. That can leave one cell's modulus a fifth too high. The moduli are Voigt's averages, an upper bound. Neighbours are counted within 1.32 times the cation's usual distance to its three nearest anions, and their means are over the cations. The mean bond length averages each kind of bond's median. The formation energy is from the elements' crystals and molecules, whose runs had their own cutoff and k-meshes, with no correction. The electrons' responses are plain r²SCAN's. The spectrum is of independent electrons on a finer mesh, with the empty bands raised by HSE06's shift. Tauc's line is fitted where α is 30,000 to 200,000 per cm, and no gap is given where it ends well below the cells' lowest transitions. The index is at 633 nm, from ε∞ in a finite field, with that spectrum's dispersion.", "check_against_measurements": {"summary": "Against measurements on dense films and bulk glasses of oxides and oxynitrides, this method's mean error, and its root-mean-square error in a change, were: density 1% low and 5% (45 cases); Young's modulus 18% low and 21% (29 cases); index 1% high and 3% (34 cases); dielectric constant κ 3% low and 37% (76 cases); Tauc gap 13% low and 23% (31 cases, and 1 with no value). Over amorphous materials of all sorts, they were 1% high and 2% for 50 bond lengths, and 1% high and 13% for 53 coordination numbers. No formation energy or thermal conductivity was compared.", "properties": {"density": {"bar": "met", "least_change_taken_as_resolved": "12%"}, "Young's modulus": {"bar": "missed, with an error in a change of 21% (23% among films), against a bar of 11% and 64% for predicting no change", "least_change_taken_as_resolved": "26%"}, "refractive index": {"bar": "missed, with an error in a change of 4.1% among films, against a bar of 3.5% and 19% for predicting no change", "least_change_taken_as_resolved": "7%"}, "dielectric constant κ": {"bar": "missed, with an error in a change of 37% (45% among films), against a bar of 15% and 90% for predicting no change", "least_change_taken_as_resolved": "45%"}, "Tauc gap": {"bar": "missed, with an error in a change of 23%, against a bar of 9% and 39% for predicting no change", "least_change_taken_as_resolved": "26%"}, "mean bond length": {"bar": "missed, with an error in a change of 2.7% among films, against a bar of 2% and 22% for predicting no change", "least_change_taken_as_resolved": "4%"}, "mean coordination number": {"bar": "missed, with an error in a change of 13% (15% among films), against a bar of 10% and 69% for predicting no change", "least_change_taken_as_resolved": "17%"}}}, "caution": "Some of these results are doubtful; see the notes after them.", "atoms_in_the_cell": {"Al": 24, "B": 12, "N": 20, "O": 36, "Si": 6}, "density_g_per_cm3": 2.674, "youngs_modulus_gpa": 131.093, "mean_coordination": 3.881, "mean_bond_length_angstrom": 1.724, "formation_energy_ev_per_atom": -2.275, "bulk_modulus_gpa": 106.698, "shear_modulus_gpa": 50.606, "failures": [], "structure_from_the_learned_potential": {"cubic_cell_side_angstrom": 10.379, "positions_angstrom": {"Al": [[1.248, 0.258, 6.018], [6.877, 2.375, 7.97], [6.959, 10.158, 7.875], [3.959, 1.293, 7.138], [3.235, 3.331, 4.636], [6.963, 7.772, 4.073], [10.257, 4.48, 0.991], [5.877, 9.694, 0.33], [2.678, 3.299, 10.26], [6.507, 7.312, 9.768], [8.621, 2.458, 2.618], [3.863, 7.962, 4.11], [3.235, 7.145, 6.988], [0.592, 8.263, 8.126], [2.553, 6.031, 1.61], [1.138, 5.142, 8.683], [0.902, 7.131, 5.742], [3.549, 8.342, 0.71], [8.351, 8.658, 1.605], [4.082, 5.507, 9.93], [0.312, 4.744, 3.652], [4.363, 1.733, 2.041], [5.363, 5.472, 5.077], [10.357, 0.135, 3.331]], "B": [[7.866, 3.421, 0.25], [5.116, 6.994, 1.853], [9.15, 7.07, 4.117], [4.727, 9.113, 8.685], [8.848, 8.624, 6.157], [9.445, 7.032, 9.981], [3.678, 0.482, 4.47], [3.501, 0.782, 9.78], [1.564, 0.45, 8.774], [7.959, 0.958, 0.019], [6.273, 4.523, 8.914], [5.474, 9.871, 3.029]], "N": [[8.441, 7.985, 4.992], [3.585, 4.527, 1.116], [8.269, 7.006, 2.861], [7.176, 3.576, 9.384], [1.56, 6.77, 7.606], [5.959, 5.82, 2.02], [3.75, 7.225, 2.424], [4.394, 9.751, 3.989], [3.086, 4.426, 8.771], [10.361, 6.397, 4.396], [5.649, 1.009, 7.524], [8.209, 2.108, 0.782], [5.734, 5.781, 9.288], [8.352, 4.532, 1.078], [2.758, 1.254, 8.617], [6.146, 8.894, 8.914], [5.459, 7.974, 0.869], [4.159, 9.895, 9.876], [4.336, 4.524, 3.906], [8.132, 7.181, 0.327]], "O": [[3.443, 1.713, 0.48], [0.525, 4.187, 7.372], [1.193, 9.965, 7.732], [5.408, 7.216, 4.712], [3.621, 1.717, 3.752], [3.645, 3.002, 6.389], [4.166, 5.626, 6.533], [7.768, 2.727, 6.518], [3.067, 0.509, 5.741], [10.129, 8.235, 6.589], [7.613, 10.065, 0.646], [10.179, 5.87, 9.863], [0.856, 0.349, 9.938], [5.502, 2.978, 1.945], [0.619, 1.829, 6.178], [0.974, 5.529, 2.058], [8.169, 9.521, 6.867], [1.017, 3.797, 10.176], [1.189, 0.812, 2.195], [9.529, 3.939, 5.129], [6.621, 9.168, 3.062], [2.654, 7.604, 5.341], [0.791, 9.758, 4.652], [5.271, 0.249, 1.878], [9.956, 9.374, 1.804], [8.93, 0.985, 3.471], [6.976, 5.048, 5.476], [7.493, 3.22, 3.75], [1.551, 3.886, 4.805], [9.915, 8.198, 9.467], [2.954, 6.813, 10.33], [5.591, 3.876, 7.773], [10.156, 3.467, 2.544], [7.797, 0.94, 9.014], [2.005, 8.944, 1.077], [3.968, 8.51, 7.757]], "Si": [[0.41, 3.39, 6.027], [0.922, 10.085, 1.074], [4.907, 4.43, 2.298], [7.845, 3.677, 5.237], [7.69, 5.947, 1.604], [4.049, 4.237, 7.426]]}}, "structure_relaxed_by_dft": {"cubic_cell_side_angstrom": 10.381, "positions_angstrom": {"Al": [[1.246, 0.242, 6.012], [6.862, 2.368, 7.973], [6.966, 10.154, 7.864], [3.957, 1.289, 7.122], [3.236, 3.323, 4.635], [6.977, 7.769, 4.075], [10.263, 4.48, 0.996], [5.874, 9.7, 0.319], [2.681, 3.327, 10.287], [6.507, 7.319, 9.773], [8.62, 2.448, 2.621], [3.867, 7.963, 4.117], [3.237, 7.146, 6.997], [0.599, 8.261, 8.127], [2.552, 6.05, 1.628], [1.13, 5.141, 8.692], [0.91, 7.105, 5.752], [3.554, 8.355, 0.721], [8.338, 8.672, 1.624], [4.068, 5.528, 9.934], [0.308, 4.736, 3.658], [4.368, 1.736, 2.027], [5.364, 5.479, 5.095], [10.343, 0.137, 3.329]], "B": [[7.896, 3.42, 0.246], [5.127, 7.004, 1.853], [9.168, 7.075, 4.126], [4.73, 9.129, 8.672], [8.869, 8.633, 6.157], [9.445, 7.039, 9.992], [3.674, 0.476, 4.453], [3.502, 0.792, 9.768], [1.562, 0.454, 8.76], [7.963, 0.962, 0.021], [6.273, 4.519, 8.935], [5.477, 9.864, 3.018]], "N": [[8.453, 8.011, 4.986], [3.588, 4.547, 1.126], [8.278, 7.007, 2.864], [7.188, 3.571, 9.388], [1.564, 6.755, 7.613], [5.963, 5.823, 2.019], [3.756, 7.242, 2.424], [4.405, 9.752, 3.988], [3.078, 4.433, 8.785], [10.357, 6.376, 4.413], [5.65, 0.995, 7.503], [8.242, 2.108, 0.781], [5.734, 5.778, 9.297], [8.365, 4.538, 1.073], [2.764, 1.237, 8.595], [6.149, 8.891, 8.904], [5.456, 7.973, 0.856], [4.161, 9.91, 9.87], [4.347, 4.524, 3.917], [8.132, 7.191, 0.33]], "O": [[3.446, 1.735, 0.467], [0.53, 4.174, 7.382], [1.187, 9.958, 7.723], [5.419, 7.217, 4.709], [3.616, 1.718, 3.734], [3.638, 3.005, 6.387], [4.169, 5.625, 6.548], [7.762, 2.72, 6.522], [3.06, 0.507, 5.725], [10.142, 8.215, 6.59], [7.608, 10.071, 0.656], [10.185, 5.873, 9.879], [0.852, 0.353, 9.93], [5.508, 2.986, 1.932], [0.617, 1.815, 6.181], [0.976, 5.525, 2.065], [8.205, 9.529, 6.885], [1.015, 3.794, 10.186], [1.154, 0.849, 2.195], [9.53, 3.925, 5.14], [6.627, 9.151, 3.043], [2.657, 7.588, 5.344], [0.787, 9.757, 4.634], [5.265, 0.245, 1.865], [9.956, 9.382, 1.799], [8.901, 0.968, 3.47], [6.982, 5.052, 5.493], [7.504, 3.238, 3.746], [1.55, 3.88, 4.811], [9.926, 8.199, 9.47], [2.944, 6.832, 10.344], [5.565, 3.84, 7.814], [10.145, 3.463, 2.549], [7.768, 0.943, 9.023], [2.033, 9.003, 1.096], [3.97, 8.514, 7.747]], "Si": [[0.413, 3.378, 6.033], [0.914, 10.111, 1.07], [4.916, 4.437, 2.307], [7.848, 3.676, 5.244], [7.694, 5.949, 1.6], [4.036, 4.233, 7.437]]}}, "notes_on_the_results": {"known_limit": "Over the 6 cells of amorphous Al₅₇B₂₉Si₁₄ oxynitride with 36% N, 7 of the 73 B atoms have only two neighbours. The learned potential's fast quench often leaves such atoms, so boron's coordination here, and the properties that depend on it, needn't be a real glass's."}, "run_times": ["melt and quench on the learned potential PET-MAD-S 1.6 (with VASP's single points, to correct its pressure), 6 runs (98 to 100 atoms): 6,647 to 7,516 s each on 4 vCPUs (AMD EPYC).", "r²SCAN+rVV10 relaxation in VASP, 6 runs (98 to 100 atoms): 219 to 442 s each on 16 vCPUs (AMD EPYC, Intel Xeon).", "r²SCAN response to a field in VASP, 4 runs (98 to 100 atoms): 471 to 742 s each on 16 vCPUs (AMD EPYC, Intel Xeon).", "r²SCAN+rVV10 force constants in VASP, 4 runs (98 to 100 atoms): 489 to 690 s each on 16 vCPUs (AMD EPYC, Intel Xeon).", "r²SCAN+rVV10 elastic constants in VASP, 6 runs (98 to 100 atoms): 529 to 982 s each on 16 vCPUs (AMD EPYC, Intel Xeon).", "HSE06 levels in VASP, 4 runs (98 to 100 atoms): 57 to 116 s each on 16 vCPUs (AMD EPYC, Intel Xeon).", "r²SCAN optical spectrum in VASP, 4 runs (98 to 100 atoms): 391 to 574 s each on 16 vCPUs (AMD EPYC, Intel Xeon)."]}